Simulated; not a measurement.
{"formula": "ZnP2O6", "space_group": "C2/c", "property": "point defect", "of": {"defect": "interstitial H"}, "method": {"name": "r²SCAN supercell at one k-point, searched from several starting structures in PBEsol, corrected for its size, and set against HSE06's band edges", "program": "VASP 6.6.1, with our DFT code for the band edges and the permittivity, and pydefect 0.10.1 for the correction", "known_error": "Hydrogen's levels were 0.07 eV from measured ones on average in eight semiconductors, though in wide gaps it came out deep where a shallow state is also seen; formation energies were 0.5 eV off for Schottky and Frenkel pairs, nearly all in halides, and a like calculation of neutral oxygen vacancies was 0.8 eV off."}, "notes": ["Charges from +1 to −1 were calculated, in a supercell of 72 atoms whose images lie 9.8 Å apart. There, at one mean-value k-point, away from Γ, VASP relaxed twelve defect structures with PBEsol, and then, with r²SCAN, the best at each charge that the defect held. A relaxation stops, often at its first step in the second functional, once it is predicted to gain under 4 meV more in the first or 8 meV in the second, and that gain is counted. One that runs out of steps may have up to 50 meV left. The size correction (after Kumagai and Oba) uses a static permittivity of 5.6 to 7.5 by axis.", "Only its likeliest places were calculated, so a lower one may have been missed. Only the nearest neighbours are listed, so longer bonds may be left out. HSE06 often makes so wide a gap too narrow, by a few tenths of an eV or, in the widest, by over 2 eV, so levels may lie further from one edge or both than is given, and one just inside the true gap may be missed. The edges' error also passes into the formation energies of charged states, and of those with a shallow or localised carrier.", "The remaining notes are on the crystal's structure and ground state.", "The gap in r²SCAN is typically 20 to 30% too narrow, by our tests."], "structure": {"cell": {"a": 9.752, "b": 8.874, "c": 4.982, "beta": 108.44}, "sites": [["Zn", "4e", 0, 0.117, 0.25], ["P", "8f", 0.2132, 0.4101, 0.241], ["O", "8f", 0.125, 0.0734, 0.6578], ["O", "8f", 0.148, 0.494, 0.4584], ["O", "8f", 0.1495, 0.2571, 0.191]], "relaxed_in": "r²SCAN", "starting_structure": "a measured one from the Crystallography Open Database"}, "values": {"host_band_gap_eV": 7.08, "stable_charges": [1, -1], "transition_levels": [{"charges": "+1/-1", "above_valence_band_eV": 4.72, "below_conduction_band_eV": 2.36}], "formation_energy_with_fermi_level_at_valence_band_top_eV": {"+1": -2.35, "-1": 7.1}, "formation_energy_with_fermi_level_in_mid_gap_eV": 1.19, "growth_for_these_energies": {"favours_the_defect": "most", "chemical_potentials_from_elements_at_0_K_eV": {"H": -0.71}, "in_equilibrium_with": ["H₂ gas at 1000 K and 1 bar"]}}, "ground_state": {"method": "r²SCAN", "program": "our DFT code", "energy_above_hull_meV_per_atom": 0, "magnetic_order": "none"}, "notes_on_the_results": {"notes": ["Aligned by the mean electrostatic potential, HSE06's valence-band top lies 0.98 eV below r²SCAN's, and its conduction-band bottom 0.42 eV above r²SCAN's, whose gap is 5.68 eV with the supercell's settings. Unless it is said below, a deep level stays put while those edges move, so its depth changes by that edge's shift.", "The level (+1/−1) takes more than one electron at once (negative U), and there the charge 0 lies 1.36 eV higher.", "At a charge of +1, it has 1 O at 1.04 Å. At a charge of −1, it has 1 P at 1.38 Å.", "With the Fermi level at the valence-band top, the formation energy is 3.73 eV at a charge of 0. By these runs that charge is never stable.", "H₂ is taken as no richer than at 1000 K and 1 bar, and all else is at 0 K. Steam and hydrogen's other gaseous compounds are counted only as solids at 0 K, so in a crystal that hydrogen reduces easily the true formation energy is higher. With the Fermi level less than 2.35 eV above the valence-band top its energy is below zero, so it would form until it had pushed the Fermi level back."]}, "run_times": {"this_property": ["Our DFT code, r²SCAN single point (18 atoms, 48 k-points): 9 s on 4 vCPUs (AMD EPYC).", "Our DFT code, HSE06 single point with band energies (18 atoms, 30 k-points, bands at 3 k-points): 57 s on 16 vCPUs (AMD EPYC).", "Our DFT code, r²SCAN single point with band energies (18 atoms, 90 k-points, bands at 4 k-points): 16 s on 4 vCPUs (AMD EPYC).", "Our DFT code, r²SCAN DFPT Γ-point phonons, permittivity and Born charges with their ground state (18 atoms, 48 k-points, further k-points of its own for the field's response): 29 s on 16 vCPUs (AMD EPYC).", "pydefect, finite-size charge corrections, 12 runs: 2 to 3 s each on 4 vCPUs (AMD EPYC), summing to 25 s.", "Its runs, timed or not, include those on the perfect crystal, and any on an element, but not those behind its hull of competing phases."]}}